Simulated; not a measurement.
{"formula": "LaZn2Ga2", "space_group": "P4/nmm", "property": "optical response and colour of a metal", "method": {"name": "r²SCAN", "program": "dft", "known_error": "In our tests on 21 metals, its reflectance near 633 nm missed the measured one by 4 percentage points in the median, but by 19 to 28 in copper, TiN and AuAl₂, and in an earlier test by 38 in VN."}, "notes": ["The spectrum is that of independent particles, without local fields or spin–orbit coupling. The free electrons' damping isn't calculated, but taken as 0.1 eV. The transitions between bands are smeared by 0.1 eV, and their lifetimes, which would smooth peaks and dips, are left out.", "A reflectance is a flat surface's at normal incidence, and the colour is that of its mirror reflection in daylight. They and ε are means over polarisations. The film is free-standing and has that mean ε, and the sunlight is AM1.5G. The sphere is far smaller than the wavelength, and a value for a range is a mean over photon energy. The dip is the lowest clear local minimum from 390 to 750 nm, and its place is only rough.", "r²SCAN misplaces the f levels of La, so the transitions from or to them are unreliable.", "The lowest plasmon is taken as the first energy at which ε₁ rises through zero with an ε₂ under 2, or under 5 if that zero is sharp. The strongest peak of energy loss can lie far higher. Over 8 eV ε₁ often grazes zero, so the plasmon can be many eV wide, and another zero could have counted. Its energy hasn't been tested against measurement."], "caution": "The crystal's structure or ground state is in some doubt; see the notes after the results.", "values": {"unscreened_plasma_energy_of_free_electrons_eV": 5.07, "least_unscreened_plasma_energy_over_polarisations_eV": 4.33, "polarisation_of_plasmon_and_onset": "across c", "lowest_plasmon_eV": 13.35, "interband_onset_eV": null, "reflectance_percent": {"450 nm": 55, "550 nm": 57, "633 nm": 56, "650 nm": 56}, "permittivity_at_633_nm": {"ε1": 1.2, "ε2": 25}, "dip_in_reflectance": {"wavelength_nm": 470, "reflectance_percent": 54}, "interband_ε2": {"0.5 eV": 41, "0.75 eV": 31, "1 eV": 26, "1.25 eV": 23, "1.5 eV": 23, "2 eV": 24, "3 eV": 18, "5 eV": 7.8}, "colour_CIELAB": {"L*": 80, "a*": 0, "b*": 1, "C*": 1}, "sunlight_absorbed_by_an_opaque_piece_percent": 40, "daylight_through_a_10_nm_film_percent": 19, "width_of_hyperbolic_range_eV": 0.0, "absorption_of_a_small_sphere_in_water_um2_per_um3": {"400 to 700 nm": 13, "700 to 1350 nm": 5.6}, "mean_interband_ε2_from_800_to_2500_nm": 28}, "structure": {"origin_choice": 2, "cell": {"a": 4.298, "c": 10.545}, "sites": [["La", "2c", 0.25, 0.25, 0.2482], ["Zn", "2a", 0.75, 0.25, 0], ["Zn", "2c", 0.25, 0.25, 0.6336], ["Ga", "2b", 0.75, 0.25, 0.5], ["Ga", "2c", 0.25, 0.25, 0.8685]], "relaxed_in": "r²SCAN", "starting_structure": "a calculated one from the Alexandria database"}, "ground_state": {"method": "r²SCAN", "program": "dft", "energy_above_hull_meV_per_atom": 17, "magnetic_order": "none"}, "notes_on_the_results": {"notes": ["The free electrons' plasma energy is 5.07 eV (5.4 across c and 4.3 along c). The plasmon is given for light polarised across c, where the crystal conducts best. That polarisation's ε₁ first rises through zero at 1.32 eV, but with an ε₂ of 24 that is too damped to count as a plasmon. The lowest zero that is sharp, or has little loss, is the plasmon at 13.35 eV.", "For light polarised across c, the ε₂ of the transitions between bands is already over 1 at 0.3 eV, the lowest energy that is looked at, so no onset is given. A clear window, in which it stays under 1 just above the plasmon, is looked for only where the plasmon lies under 5 eV.", "At 633 nm, by axis, ε is 2.2 + 27i across c and −0.85 + 20i along c. Depending on the polarisation, it reflects 57% across c and 54% along c, a contrast of 3 points.", "The absorption of a small sphere of it in water has no strong, clear peak between 0.5 and 5 eV, but rises to 64 μm² per μm³ by 5 eV. The sphere's plasmon needs ε₁ near −3.5 and a small ε₂.", "From 1.33 eV to 2.05 eV, ε₁ is negative for one polarisation and positive for another, and that is the widest of several such stretches. But to count as hyperbolic it has to be larger in size than ε₂ in both, and no such range is 0.05 eV wide. Within that stretch it comes nearest at 1.45 eV, where ε is 1.4 + 25i across c and −1.4 + 24i along c.", "The remaining notes are on the crystal's structure and ground state.", "The crystal lies 17 meV per atom above another structure of this formula, one from Alexandria in space group I4/mmm."]}, "run_times": {"this_property": ["r²SCAN single point with independent-particle optics (10 atoms, 294 k-points, 147-point k-mesh for the optics, 143 bands, k·p interpolation between the k-points): 1.9 min on 4 vCPUs (Intel Xeon)."]}}